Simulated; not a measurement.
{"formula": "CaGa2As2", "space_group": "R-3m", "property": "vacancy", "of": {"defect": "Ga vacancy", "charge": 0}, "method": {"name": "r²SCAN supercell, relaxed in a fixed cell", "program": "dft", "known_error": "In 25 pure metals the vacancy's energy was 0.3 eV from the measured one on average and up to 1.1 eV off, and five vacancies other than O's in compounds with a gap were 0.2 to 1.1 eV too low; no alloy or metallic compound was checked, and of magnetic compounds only two oxides, whose O vacancies were 0.3 and 0.9 eV too high."}, "notes": ["Only the neutral defect was calculated, though in a crystal with a gap a charged one may cost less."], "caution": "The crystal's structure or ground state is in some doubt; see the notes after the results.", "structure": {"cell": {"a": 3.987, "c": 24.966}, "sites": [["Ca", "3a", 0, 0, 0], ["Ga", "6c", 0, 0, 0.4513], ["As", "6c", 0, 0, 0.2564]], "relaxed_in": "r²SCAN", "starting_structure": "a calculated one from the Materials Project"}, "values": {"formation_energy_with_its_atom_put_in_its_element_eV": null, "element_as": null, "change_of_net_moment_muB": null}, "ground_state": {"method": "r²SCAN", "program": "dft", "energy_above_hull_meV_per_atom": 0, "magnetic_order": "none"}, "notes_on_the_results": {"notes": ["Its energy isn't settled. The electrons or holes that it frees crowd the bands of so small a supercell, which can make its energy far too high. In a supercell of 60 atoms that repeats every 11.8 Å, the calculation gave 1.46 eV for the vacancy, against α-Ga (space group Cmce). That is after 0.73 eV was taken off, by an estimate, for electrons or holes that crowd the bands. A lone vacancy's energy in this crystal may be very different, so nothing here counts as a value. A learned potential (PET-OMat) gave DFT its first guess. Two further starting structures for DFT had a new bond between two of the vacancy's anions, or one anion moved into the empty site. Those gave no clearly lower form.", "The remaining notes are on the crystal's structure and ground state.", "In r²SCAN, a gap as narrow as this crystal's is often half the real one, or less."]}, "run_times": {"this_property": ["The learned potential PET-OMat, relaxations of a supercell with a vacancy (59 atoms, 1 defect position): 27 s on 16 vCPUs (Intel Xeon).", "r²SCAN relaxation in a fixed cell, 4 runs (8 k-points): from 52 s (60 atoms, 5 steps) to 1.8 min (59 atoms, 16 steps) on 16 vCPUs (AMD EPYC), summing to 5.0 min.", "r²SCAN single point, 8 runs (59 atoms): from 20 s (8 k-points) to 69 s (36 k-points) on 16 vCPUs (AMD EPYC), summing to 6.6 min.", "r²SCAN single point, 2 runs (5 atoms): 5 s (96 k-points) and 11 s (432 k-points) on 4 vCPUs (Intel Xeon).", "Together these used 3.2 vCPU-hours.", "Its runs, timed or not, include those on the perfect crystal, but not any shared ones behind its element's energy."]}}